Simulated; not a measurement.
{"formula": "C8H10Br2CdN6O2", "space_group": "P-1", "property": "spin–orbit splittings at the band edges", "method": {"name": "r²SCAN with spin–orbit coupling", "program": "dft", "known_error": "In our tests on 11 semiconductors with no atom heavier than tellurium, r²SCAN's split-off energies were typically 5% under the measured ones (in Carrier and Wei, arXiv:cond-mat/0403409), while its gaps are usually too narrow, and its spin splittings have had only one test against measurement (Sakano et al., arXiv:1205.3005)."}, "notes": ["The bands, and so the gap, were made self-consistent with spin–orbit coupling, with no atom moved.", "The crystal has an inversion, which with time reversal keeps every level twofold, so no band's spins are split.", "Coordinates of k are in the reciprocal axes of the conventional cell.", "The remaining notes are on the crystal's structure and ground state.", "In a crystal of molecules, the gap in r²SCAN+rVV10 was typically 35 to 45% narrower than by G₀W₀ in our tests."], "structure": {"cell": {"a": 7.096, "b": 7.842, "c": 12.212, "alpha": 87.68, "beta": 73.87, "gamma": 87.82}, "sites": [["Cd", "2i", 0.1215, 0.3598, 0.2494], ["C", "2i", 0.0094, 0.1987, 0.9112], ["C", "2i", 0.0292, 0.7248, 0.9809], ["C", "2i", 0.0763, 0.0235, 0.3607], ["C", "2i", 0.1763, 0.1018, 0.8768], ["C", "2i", 0.2648, 0.1582, 0.0453], ["C", "2i", 0.2948, 0.8113, 0.407], ["C", "2i", 0.3936, 0.0971, 0.3622], ["C", "2i", 0.4381, 0.9263, 0.392], ["O", "2i", 0.0826, 0.9393, 0.6598], ["O", "2i", 0.3817, 0.139, 0.1046], ["N", "2i", 0.0987, 0.2558, 0.0822], ["N", "2i", 0.1172, 0.8594, 0.3933], ["N", "2i", 0.1936, 0.6337, 0.9395], ["N", "2i", 0.2146, 0.1422, 0.3512], ["N", "2i", 0.3003, 0.0807, 0.9427], ["N", "2i", 0.4715, 0.7843, 0.6556], ["H", "2i", 0.0147, 0.7696, 0.3966], ["H", "2i", 0.0919, 0.783, 0.1402], ["H", "2i", 0.2151, 0.0366, 0.7969], ["H", "2i", 0.2226, 0.5778, 0.8634], ["H", "2i", 0.294, 0.6165, 0.9842], ["H", "2i", 0.3126, 0.6787, 0.4309], ["H", "2i", 0.3372, 0.8136, 0.6451], ["H", "2i", 0.4249, 0.0019, 0.9196], ["H", "2i", 0.4183, 0.1102, 0.5992], ["H", "2i", 0.4982, 0.3375, 0.3228], ["Br", "2i", 0.1807, 0.461, 0.6335], ["Br", "2i", 0.3995, 0.5812, 0.1769]], "relaxed_in": "r²SCAN+rVV10", "starting_structure": "a measured one from the Crystallography Open Database"}, "values": {"r²SCAN_gap_without_the_coupling_eV": 3.7, "r²SCAN_gap_with_the_coupling_eV": 3.69, "valence_top_at": "zone-boundary point k = (0.5, 0, 0)", "conduction_bottom_at": "near k = (0.04, −0.42, 0.02)", "valence_spin_splitting_meV": 0, "valence_spin_splitting_coefficient_α_eV_Å": 0, "conduction_spin_splitting_meV": 0, "conduction_spin_splitting_coefficient_α_eV_Å": 0}, "ground_state": {"method": "r²SCAN+rVV10", "program": "dft", "energy_above_hull_meV_per_atom": 99, "magnetic_order": "none"}, "notes_on_the_results": {"notes": ["Without the coupling, neither edge is a threefold level that lies clear of the other bands, so no split-off energy is given."]}, "run_times": {"this_property": ["r²SCAN single point, 2 runs (58 atoms): 16 s (18 k-points) and 44 s (72 k-points) on 16 vCPUs (Intel Xeon).", "r²SCAN single point with band energies, 2 runs (58 atoms, 18 k-points): 42 s (bands at 68 k-points) and 46 s (bands at 95 k-points) on 16 vCPUs (Intel Xeon).", "r²SCAN+SOC single point with band energies (58 atoms, 18 k-points, with a search for the band edges over many further k-points): 72 s on 16 vCPUs (Intel Xeon).", "Together these used 59 vCPU-minutes."]}}